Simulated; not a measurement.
{"formula": "KMgP3O9", "space_group": "P-6c2", "property": "band gap", "method": {"name": "HSE06, without phonons or spin–orbit coupling, but for the values that name the coupling", "program": "dft"}, "notes": ["The remaining notes are on the crystal's structure and ground state.", "A real form can lie above another if it is made at high pressure or temperature. DFT can also misrank two forms, as r²SCAN puts rutile above anatase, and hcp Co above bcc."], "values": {"band_gap_eV": 7.01, "gap_type": "indirect", "valence_top_at": "M", "conduction_bottom_at": "Γ", "least_direct_gap_eV": 7.24, "least_direct_gap_at": "Γ", "band_gap_with_spin_orbit_eV": 7.01}, "structure": {"cell": {"a": 6.623, "c": 9.822}, "sites": [["K", "2a", 0, 0, 0], ["Mg", "2c", "1/3", "2/3", 0], ["P", "6k", 0.4416, 0.049, 0.25], ["O", "6k", 0.4275, 0.2839, 0.25], ["O", "12l", 0.0741, 0.4115, 0.12]], "relaxed_in": "r²SCAN", "starting_structure": "a measured one from the Crystallography Open Database"}, "ground_state": {"method": "r²SCAN", "program": "dft", "energy_above_hull_meV_per_atom": 6, "band_gap_eV": 5.83, "magnetic_order": "none"}, "notes_on_the_results": {"notes": ["Spin–orbit coupling doesn't change the gap in r²SCAN on this structure, and so is taken not to change HSE06's.", "The remaining notes are on the crystal's structure and ground state.", "The crystal lies 6 meV per atom above another structure of this formula, one from our own calculations in space group R3."], "on_the_method": {"known_error": "In our tests on 19 crystals other than halides to which it gave over 6 eV, HSE06 missed the measured gap, mostly an edge of absorption, by 0.65 eV on average, and was usually too narrow."}}, "run_times": {"this_property": ["HSE06 single point with band energies (28 atoms, 18 k-points, bands at 2 k-points): 30 s on 16 vCPUs (AMD EPYC).", "r²SCAN+SOC single point with band energies (28 atoms, 48 k-points, with a search for the band edges over many further k-points): 85 s on 16 vCPUs (AMD EPYC).", "Together these used 31 vCPU-minutes.", "Of these, the runs added for a study of the band edges with spin–orbit coupling (methods run: r²SCAN+SOC) used 23 vCPU-minutes.", "A calculation may also rest on runs that weren't added for it."]}}